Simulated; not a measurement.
{"formula": "Mg2RhCu2", "space_group": "R-3m", "property": "electric field gradients and quadrupole couplings", "method": {"name": "r²SCAN", "program": "dft", "known_error": "In our tests on 74 crystals, 83 quadrupole couplings of various elements lay typically 10% from the measured ones, and within 25% four times in five, though small ones can be far off."}, "notes": ["The gradients are for atoms at rest. Vzz is the tensor's principal value of largest size. A coupling is the size of eQVzz/h, for the isotope's tabulated quadrupole moment Q (Stone, IAEA, INDC(NDS)-0833, 2021)."], "caution": "Some of these results are doubtful; see the notes after them.", "values": {"sites": {"Mg": {"Vzz_1e21_V_per_m2": 1.08, "asymmetry": 0.0, "isotope": "25Mg", "quadrupole_coupling_size_MHz": 5.18, "highest_NQR_line_MHz": 1.55}, "Rh": {"Vzz_1e21_V_per_m2": -9.83, "asymmetry": 0.0}, "Cu": {"Vzz_1e21_V_per_m2": -2.44, "asymmetry": 0.0, "Vzz_axis": "along c (along its bonds to Mg and Rh)", "isotope": "63Cu", "quadrupole_coupling_size_MHz": 13.0, "highest_NQR_line_MHz": 6.5}}}, "structure": {"cell": {"a": 4.241, "c": 13.734}, "sites": [["Mg", "6c", 0, 0, 0.3969], ["Rh", "3a", 0, 0, 0], ["Cu", "6c", 0, 0, 0.1921]], "relaxed_in": "r²SCAN", "starting_structure": "a calculated one from the Alexandria database"}, "ground_state": {"method": "r²SCAN", "program": "dft", "energy_above_hull_meV_per_atom": 98, "magnetic_order": "none"}, "notes_on_the_results": {"notes": ["By Löwdin's projections, Cu's d orbitals hold 9.83 electrons, and dxy + dx²−y² − (dxz + dyz)/2 − dz² is +0.01, with z along the axis of Vzz. These counts move charge from anions to cations, so they compare only between sites with like neighbours, and to about 0.03 electron. A positive imbalance makes Vzz more positive, but uneven p orbitals, which aren't counted, often outweigh it.", "At Mg and Rh, a coarser mesh of k-points may change the gradient by up to a quarter, or by 0.04 × 10²¹ V/m² where it is small."]}, "run_times": {"this_property": ["r²SCAN single point with electric field gradients (5 atoms, 5,600 k-points): 6 s on 16 vCPUs (AMD EPYC).", "r²SCAN single point with electric field gradients (5 atoms, 2,700 k-points): 10 s on 4 vCPUs (AMD EPYC).", "r²SCAN single point (5 atoms, 1,600 k-points): 8 s on 4 vCPUs (AMD EPYC).", "Together these used 2.8 vCPU-minutes."]}}